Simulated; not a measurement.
{"formula": "La2NTe", "space_group": "Cccm", "property": "orbital make-up of the electronic states", "method": {"name": "r²SCAN+rVV10, with Löwdin's projections of the states", "program": "our DFT code", "known_error": "In our tests on 61 crystals, our DFT code and VASP agreed within 0.05 eV on a centre and 1 point on a share nine times in ten, but another choice of orbitals often changes a share by 10 to 60% of itself, and typically moves a centre by 0.1 eV, or by 0.3 for an early metal's d and 0.7 for a metal's p."}, "notes": ["Our DFT code projects the states on free atoms' orbitals, made orthogonal by Löwdin's method, and our own script averages over energy, so counts and shares are approximate.", "A shell's centre is the mean energy of the middle 80% of its filled states, over all its element's atoms, and its marks are the means around their 10% and 90% points. Its count includes its share of the bonds, so a formally empty shell has one too.", "What a shell has below the lowest energy that is counted, as in the 2s bands of N, O and F, is left out, so its count can be short.", "Energies are from the valence-band top, and states are counted down to −12 eV, or −17 for Te 5s. A shell may have gaps between its marks, so its centre is a mean and needn't be a level. Weight in a distant band can pull a mark far out, and the centre too.", "The shares of the highest filled and the lowest empty state are means over any states that are degenerate with them. Those within 0.3 eV can differ, since a flatter band nearby can outweigh that state.", "The rest of the states lies in shells that aren't named, such as most elements' outer s, or in no orbital, as between the atoms. Most metals' empty p shells aren't projected on, so their neighbours' counts and shares take in part of that weight.", "The d shell of La is wide enough to take in part of the neighbours' states, so its weight in the filled states can be too high.", "The f shell of La is empty in the free atom, so its count is mixed in from other states, and its weight in the filled states depends much on the projection.", "r²SCAN puts the empty f levels of La too low, so their share of the lowest empty states can be too high.", "These states are calculated without spin–orbit coupling, which would split Te 5p.", "The remaining notes are on the crystal's structure and ground state.", "r²SCAN+rVV10 can choose the wrong magnetic order, or give one to a crystal that really has none."], "caution": "The crystal's structure or ground state is in some doubt; see the notes after the results.", "structure": {"cell": {"a": 5.759, "b": 13.23, "c": 5.953}, "sites": [["La", "8l", 0.2154, 0.9022, 0], ["N", "4a", 0, 0, 0.25], ["Te", "4e", 0.25, 0.25, 0]], "relaxed_in": "r²SCAN+rVV10", "starting_structure": "a calculated one from the Alexandria database"}, "values": {"filled_shells": {"La 5d": {"electrons_per_atom": 1.7, "centre_eV": -2.88, "lower_mark_eV": -5.3, "upper_mark_eV": -0.6}, "La 4f": {"electrons_per_atom": 0.2, "centre_eV": -2.51, "lower_mark_eV": -3.6, "upper_mark_eV": -1.0}, "N 2p": {"electrons_per_atom": 3.7, "centre_eV": -2.96, "lower_mark_eV": -3.7, "upper_mark_eV": -2.2}, "Te 5s": {"electrons_per_atom": 1.7, "centre_eV": -11.39, "lower_mark_eV": -11.7, "upper_mark_eV": -11.0}, "Te 5p": {"electrons_per_atom": 4.6, "centre_eV": -3.04, "lower_mark_eV": -4.2, "upper_mark_eV": -1.8}}, "shares_within_0.3_eV_of_the_valence_band_top_percent": {"La 5d": 77, "La 4f": 8, "Te 5p": 4, "N 2p": 2, "the rest": 9}, "shares_within_0.3_eV_of_the_conduction_band_bottom_percent": {"La 5d": 83, "La 4f": 4, "Te 5p": 3, "N 2p": 1, "the rest": 9}, "shares_of_the_highest_filled_state_percent": {"La 5d": 80, "La 4f": 12, "N 2p": 2, "the rest": 5}, "shares_of_the_lowest_empty_state_percent": {"La 5d": 91, "La 4f": 3, "Te 5p": 1, "N 2p": 1, "the rest": 4}}, "ground_state": {"method": "r²SCAN+rVV10", "program": "our DFT code", "energy_above_hull_meV_per_atom": 24, "magnetic_order": "antiferromagnetic"}, "notes_on_the_results": {"notes": ["The remaining notes are on the crystal's structure and ground state.", "The crystal lies 24 meV per atom above another structure of this formula, one built by analogy with a form of La₂BiN, in space group P4/nmm.", "In r²SCAN+rVV10, a gap as narrow as this crystal's is often half the real one, or less."]}, "run_times": {"this_property": ["Our DFT code, r²SCAN+rVV10 single point with density of states (16 atoms, 75 k-points, 500-point k-mesh for the density of states, spin-polarised): 68 s on 16 vCPUs (AMD EPYC)."]}}